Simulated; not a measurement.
{"material": "amorphous Sb₁₈Ga₈Te₇₄", "family": "selector and phase-change alloys", "design": {"base": "Te", "second": "Sb", "second_percent": 18, "third": "Ga", "third_percent": 8, "fourth": null, "fourth_percent": 0}, "nominal_atomic_percent": {"Ga": 8.0, "Sb": 18.0, "Te": 74.0}, "method": "One cell of this glass, which learned potentials quenched from the melt and DFT then relaxed. One cell's values scatter about the glass's. The melts were cooled under a load, which was chosen to bring six trial glasses near their measured densities. So fast a quench leaves more disorder than a real glass has, and the composition may really crystallise or unmix. VASP then calculated the cells in r²SCAN+rVV10 at one k-point, without spin. A cell counts as relaxed if no force is over 0.15 eV/Å. A learned potential proposes how the ions follow a strain or a field, and directions in which it slides are pinned. That can leave one cell's modulus a fifth too high. The moduli are Voigt's averages, an upper bound. Neighbours are counted within 0.4 Å of the sum of their covalent radii but not across four-membered rings, and their means are over the atoms. The mean bond length averages each kind of bond's median. The formation energy is from the elements' crystals and molecules, whose runs had their own cutoff and k-meshes, with no correction. The electrons' responses are plain r²SCAN's. The spectrum is of independent electrons on a finer mesh, with the empty bands raised by HSE06's shift. Tauc's line is fitted where α is 100,000 to 400,000 per cm. The index is at 1550 nm, from that spectrum alone. The index leaves out the defects' absorption, below the Tauc gap or under 0.25 eV in r²SCAN. A nearly gapless cell's index can be a fifth from the others'.", "check_against_measurements": {"summary": "Against measurements on chalcogenide films and glasses, this method's mean error, and its root-mean-square error in a change, were: density 3% low and 4% (32 cases, and 1 with no value); Young's modulus 14% low and 20% (32 cases); index 7% high and 11% (18 cases); dielectric constant κ 4% high and 24% (8 cases, and 2 with no value); Tauc gap 22% low and 29% (27 cases). Over amorphous materials of all sorts, they were 1% high and 2% for 50 bond lengths, and 1% high and 13% for 53 coordination numbers. Between like materials the Tauc gap did no better than predicting no change. There were too few cases to judge dielectric constant κ. No formation energy or thermal conductivity was compared.", "properties": {"density": {"bar": "met", "least_change_taken_as_resolved": "10%"}, "Young's modulus": {"bar": "missed, with an error in a change of 20%, against a bar of 13% and 44% for predicting no change", "least_change_taken_as_resolved": "22%"}, "refractive index": {"bar": "missed, with an error in a change of 11%, against a bar of 3.5% and 22% for predicting no change", "least_change_taken_as_resolved": "13%"}, "mean bond length": {"bar": "missed, with an error in a change of 2.7% among films, against a bar of 2% and 22% for predicting no change", "least_change_taken_as_resolved": "4%"}, "mean coordination number": {"bar": "missed, with an error in a change of 13% (15% among films), against a bar of 10% and 69% for predicting no change", "least_change_taken_as_resolved": "17%"}}, "failed": {"Tauc gap, between like materials": "an error in a change of 29%, against a bar of 9% and 24% for predicting no change"}}, "atoms_in_the_cell": {"Ga": 8, "Sb": 18, "Te": 74}, "density_g_per_cm3": 5.655, "youngs_modulus_gpa": 17.798, "mean_coordination": 2.64, "mean_bond_length_angstrom": 2.817, "formation_energy_ev_per_atom": -0.011, "bulk_modulus_gpa": 14.607, "shear_modulus_gpa": 6.862, "failures": [], "structure_from_the_learned_potential": {"cubic_cell_side_angstrom": 15.049, "positions_angstrom": {"Ga": [[8.33, 7.91, 0.477], [14.453, 11.799, 1.581], [10.617, 11.682, 12.427], [14.462, 14.481, 13.835], [8.066, 3.776, 3.882], [10.775, 1.742, 4.37], [11.865, 3.32, 11.833], [1.004, 3.979, 2.392]], "Sb": [[2.145, 7.389, 0.2], [12.986, 14.591, 8.113], [1.026, 3.924, 11.221], [8.5, 5.324, 10.408], [0.466, 8.502, 4.12], [7.811, 1.65, 12.003], [3.102, 13.071, 11.491], [4.414, 7.324, 9.17], [13.521, 5.58, 14.422], [12.148, 10.101, 9.241], [4.002, 10.112, 5.49], [9.945, 6.007, 6.805], [3.572, 0.019, 6.278], [8.086, 1.367, 0.885], [2.142, 13.63, 1.87], [9.976, 12.393, 6.511], [5.415, 10.033, 1.036], [6.529, 11.168, 12.473]], "Te": [[11.059, 14.211, 3.902], [8.722, 12.787, 10.914], [10.858, 4.723, 13.716], [10.022, 3.053, 2.135], [8.078, 10.493, 0.241], [13.554, 8.561, 12.548], [4.186, 3.776, 12.707], [5.827, 3.595, 10.494], [5.444, 13.995, 13.791], [3.109, 3.464, 8.31], [5.082, 11.549, 9.883], [2.419, 12.61, 7.126], [5.64, 0.18, 8.252], [2.041, 1.678, 3.231], [9.793, 2.698, 10.17], [6.648, 10.553, 4.204], [4.767, 3.241, 6.033], [10.015, 0.482, 13.676], [13.02, 11.886, 7.149], [12.768, 5.361, 4.138], [9.837, 8.88, 5.963], [4.197, 0.462, 10.594], [6.88, 12.495, 6.186], [5.741, 8.543, 7.017], [12.605, 8.842, 6.246], [6.391, 6.524, 1.584], [10.755, 9.034, 12.223], [14.261, 14.481, 1.398], [7.417, 6.283, 4.148], [13.267, 3.204, 7.817], [2.009, 6.57, 7.852], [13.487, 4.793, 10.364], [14.664, 7.782, 1.317], [12.49, 10.527, 0.406], [3.238, 0.957, 0.791], [14.561, 8.71, 9.966], [5.197, 12.873, 1.3], [12.703, 0.782, 12.126], [7.517, 3.501, 14.094], [10.636, 7.14, 1.421], [13.289, 2.471, 4.883], [1.351, 1.605, 7.111], [1.045, 12.751, 9.488], [1.087, 5.217, 4.692], [13.551, 3.736, 1.583], [6.049, 2.447, 2.862], [4.451, 6.633, 12.915], [4.24, 9.737, 13.496], [3.107, 9.614, 10.242], [7.561, 8.747, 11.146], [1.707, 0.563, 12.996], [10.175, 14.829, 7.878], [0.063, 11.386, 4.015], [9.131, 2.819, 6.076], [8.529, 13.774, 2.739], [1.275, 9.166, 6.987], [9.036, 10.867, 8.831], [3.889, 5.443, 4.575], [6.675, 14.916, 4.466], [13.165, 6.055, 6.887], [10.789, 6.717, 9.404], [11.238, 9.493, 2.684], [10.952, 12.884, 14.739], [14.657, 12.041, 12.831], [7.532, 6.871, 13.197], [0.248, 1.108, 10.575], [14.049, 14.759, 5.471], [2.953, 4.796, 0.89], [3.182, 8.467, 3.295], [7.318, 5.483, 7.877], [1.566, 6.921, 12.43], [1.558, 11.461, 0.096], [0.142, 3.365, 13.811], [12.557, 12.5, 10.859]]}}, "structure_relaxed_by_dft": {"cubic_cell_side_angstrom": 15.298, "positions_angstrom": {"Ga": [[8.579, 7.997, 0.368], [14.582, 11.939, 1.453], [10.719, 12.043, 12.583], [14.823, 14.68, 13.99], [8.268, 3.774, 3.861], [10.954, 1.742, 4.615], [12.094, 3.308, 11.891], [0.854, 3.739, 2.673]], "Sb": [[2.331, 7.458, 0.241], [13.338, 14.675, 8.318], [1.087, 4.164, 11.476], [8.598, 5.072, 10.94], [0.226, 8.864, 4.282], [8.337, 1.4, 12.275], [3.064, 13.287, 11.723], [4.109, 7.539, 9.208], [13.845, 5.57, 14.984], [12.269, 10.245, 9.569], [3.935, 10.412, 5.561], [9.675, 6.157, 7.299], [3.957, 15.181, 6.543], [8.354, 1.296, 1.012], [2.115, 13.751, 1.885], [10.367, 12.571, 6.627], [5.554, 10.158, 0.923], [6.616, 11.378, 12.597]], "Te": [[11.409, 14.458, 4.122], [8.77, 13.155, 11.144], [10.902, 4.661, 13.8], [10.305, 2.948, 2.242], [8.264, 10.59, 0.224], [13.908, 8.623, 12.747], [4.89, 3.753, 13.437], [5.972, 3.315, 10.958], [5.307, 14.136, 13.957], [3.479, 3.736, 7.913], [5.017, 11.66, 10.101], [2.446, 12.902, 7.245], [5.866, 0.019, 8.618], [2.176, 1.579, 3.454], [10.081, 2.494, 10.298], [6.465, 10.752, 4.14], [5.033, 4.057, 5.661], [10.581, 0.574, 14.023], [13.214, 11.984, 7.322], [13.053, 5.453, 4.315], [9.256, 8.989, 6.675], [4.337, 0.396, 10.873], [6.985, 12.711, 6.066], [5.563, 8.659, 7.063], [11.954, 8.991, 5.974], [6.663, 6.618, 1.531], [11.019, 9.358, 12.336], [14.552, 14.647, 1.32], [7.872, 6.345, 3.992], [13.677, 3.511, 7.993], [1.891, 6.835, 7.607], [13.782, 4.968, 10.661], [15.009, 7.705, 1.185], [12.627, 10.648, 0.264], [3.244, 0.867, 0.951], [14.726, 8.69, 10.087], [5.21, 12.994, 1.211], [13.063, 0.835, 12.374], [8.235, 3.673, 14.139], [10.947, 7.168, 1.153], [13.475, 2.516, 5.177], [1.83, 1.641, 7.173], [1.003, 13.098, 9.61], [0.655, 5.498, 4.588], [13.785, 3.459, 1.624], [6.305, 2.464, 2.649], [4.618, 6.664, 13.217], [4.353, 9.817, 13.637], [2.842, 9.861, 10.269], [7.962, 9.068, 11.323], [1.77, 0.591, 13.124], [10.513, 14.972, 8.08], [14.755, 11.615, 4.012], [9.1, 2.748, 6.126], [8.805, 14.161, 2.814], [1.108, 9.483, 6.985], [9.145, 11.178, 8.992], [3.699, 5.853, 3.971], [6.712, 15.059, 4.464], [12.978, 6.383, 6.966], [10.807, 6.649, 9.794], [11.711, 9.391, 2.615], [11.163, 13.118, 14.941], [14.877, 12.207, 13.013], [7.685, 7.107, 13.233], [0.331, 1.38, 10.83], [14.164, 15.058, 5.604], [2.901, 4.746, 1.276], [2.851, 9.145, 3.21], [7.191, 5.502, 8.553], [1.646, 7.138, 12.817], [1.503, 11.623, 0.035], [0.498, 3.634, 14.214], [12.768, 12.69, 11.007]]}}, "run_times": ["melt and quench on a learned NEP in LAMMPS, and an anneal on PET-MAD-S 1.6, 6 runs (100 atoms): 791 to 1,345 s each on 4 vCPUs (AMD EPYC).", "r²SCAN+rVV10 relaxation in VASP, 6 runs (100 atoms): 1,135 to 2,345 s each on 16 vCPUs (AMD EPYC, Intel Xeon).", "r²SCAN response to a field in VASP, with no result, 2 runs: 117 to 163 s each on 16 vCPUs (AMD EPYC).", "r²SCAN+rVV10 elastic constants in VASP, 6 runs (100 atoms): 860 to 2,281 s each on 16 vCPUs (AMD EPYC, Intel Xeon).", "HSE06 levels in VASP, 4 runs (100 atoms): 221 to 325 s each on 16 vCPUs (AMD EPYC, Intel Xeon).", "r²SCAN optical spectrum in VASP, 4 runs (100 atoms): 373 to 662 s each on 16 vCPUs (AMD EPYC, Intel Xeon).", "r²SCAN response to a field in VASP, 2 runs (100 atoms): 7,244 to 9,372 s each on 16 vCPUs (AMD EPYC).", "r²SCAN+rVV10 force constants in VASP (100 atoms): 733 s on 16 vCPUs (AMD EPYC)."]}